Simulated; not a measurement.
{"formula": "La2ZrPt4Ga3", "space_group": "P-4m2", "property": "relaxed structure and formation energy", "method": {"name": "r²SCAN", "program": "our DFT code", "known_error": "On alloys and other crystals with few anions or none in our tests, it missed measured formation enthalpies by 0.05 eV per atom and volumes by 1.5% on average. Its competing phases and elements may have used any of our builds. Put on one zero, their energies agreed within 0.13 meV per atom in nine of ten, but about one magnetic run in fifty ended in another state."}, "notes": ["A learned potential took the relaxation's first steps, and DFT finished it. No distortion of lower symmetry was looked for, except any that an order of spins or orbitals brings, so the crystal may be unstable against one.", "The values with spin–orbit coupling rest on a further run, with no atom moved. All the others leave it out. In our tests on six compounds, our DFT code and VASP differed by 0.01 eV per atom on average in the coupling's effect on the formation energy.", "The hull is built from a list of measured and predicted phases of these elements, in the same method. Most of those were relaxed by a learned potential and then loosely by DFT, which in a few left the potential's cell as it was.", "In our tests the cohesive energies of 22 transition metals missed by 0.4 eV per atom on average, and a compound carries its elements' errors in proportion.", "The states at the Fermi level are averaged over about 0.1 eV.", "A label such as Pt1 counts that element's sites, in the structure's order.", "Our list of phases has no other structure of this formula, so none was compared."], "caution": "Some of these results are doubtful; see the notes after them.", "values": {"formation_energy_eV_per_atom": -1.071, "energy_above_hull_meV_per_atom": 56, "cohesive_energy_eV_per_atom": 5.55, "band_gap_eV": 0.0, "states_at_fermi_level_per_eV_per_atom": 0.7, "unenhanced_sommerfeld_coefficient_mJ_per_K2_per_mol_of_atoms": 1.66, "density_g_per_cm3": 11.12, "volume_Å3_per_atom": 20.29, "magnetic_order": "none", "formation_energy_with_spin_orbit_eV_per_atom": -1.059, "band_gap_with_spin_orbit_eV": 0.0, "states_at_fermi_level_with_spin_orbit_per_eV_per_atom": 0.68, "dimensions_of_bonding": 3, "is_polar": false, "nearest_neighbours_Å": {"Pt–Ga": 2.52, "Zr–Pt": 2.69, "La–Ga": 3.28}, "neighbours": {"La": "6 Ga (4 at 3.28 and 2 at 3.62 Å), 8 Pt (4 at 3.31 and 4 at 3.35 Å) and 2 Zr at 3.62 Å", "Zr": "4 Pt at 2.69 Å, 4 Ga at 3.04 Å and 4 La at 3.62 Å [distorted cuboctahedron]", "Pt1 and Pt2": "4 Ga at 2.54 Å, 4 Pt at 3.04 Å and 4 La at 3.35 Å [distorted cuboctahedron]", "Pt3": "3 Ga (1 at 2.52 and 2 at 2.69 Å), 2 Zr at 2.69 Å and 4 La at 3.31 Å", "Ga1": "4 Pt at 2.69 Å, 4 Zr at 3.04 Å and 4 La at 3.62 Å [distorted cuboctahedron]", "Ga2": "5 Pt (1 at 2.52 and 4 at 2.54 Å) and 4 La at 3.28 Å"}, "lowest_mixture_of_other_formulas": [{"formula": "La3Pt4Ga4", "space_group": "Immm", "share_of_atoms": 0.733, "formation_energy_eV_per_atom": -1.119, "structure_is_by_analogy": true}, {"formula": "ZrPt", "space_group": "Cmcm", "share_of_atoms": 0.133, "formation_energy_eV_per_atom": -1.207, "structure_is_from": "the Materials Project"}, {"formula": "Pt2ZrGa", "space_group": "P6_3/mmc", "share_of_atoms": 0.133, "formation_energy_eV_per_atom": -1.089, "structure_is_from": "our own calculations"}], "energy_above_that_mixture_meV_per_atom": 56}, "structure": {"cell": {"a": 4.301, "c": 10.97}, "sites": [["La", "2g", 0, 0.5, 0.2653], ["Zr", "1a", 0, 0, 0], ["Pt", "1c", 0.5, 0.5, 0.5], ["Pt", "1d", 0, 0, 0.5], ["Pt", "2g", 0, 0.5, 0.8528], ["Ga", "1b", 0.5, 0.5, 0], ["Ga", "2g", 0, 0.5, 0.6229]], "relaxed_in": "r²SCAN", "before_relaxation": {"source": "a calculated one from the Alexandria database", "space_group": "P-4m2", "cell": {"a": 4.303, "c": 11.13}, "sites": [["La", "2g", 0, 0.5, 0.2643], ["Zr", "1a", 0, 0, 0], ["Pt", "1c", 0.5, 0.5, 0.5], ["Pt", "1d", 0, 0, 0.5], ["Pt", "2g", 0, 0.5, 0.8515], ["Ga", "1b", 0.5, 0.5, 0], ["Ga", "2g", 0, 0.5, 0.6241]]}}, "notes_on_the_results": {"notes": ["In a separate calculation of its elastic constants at 0 K, a strain lowered the structure's energy, so it came out mechanically unstable. These values are for it undistorted.", "The formation energy is relative to double hcp La, ω-Zr (lower in r²SCAN than its usual form), fcc Pt and α-Ga.", "No lower state came from starting with parallel spins. The first, coarse run had moments, which died in the relaxation."]}, "run_times": {"relaxation_and_ground_state": ["The learned potential PET-MAD, first guess at the structure, which DFT may not use (10 atoms): 11 s on 4 vCPUs (AMD EPYC).", "Our DFT code, r²SCAN single point, 5 runs (10 atoms): from 14 s (192 k-points, light settings) to 29 s (432 k-points) on 4 vCPUs (AMD EPYC), summing to 1.9 min.", "Our DFT code, r²SCAN relaxation, 2 runs (10 atoms, 196 k-points, spin-polarised, 5 steps): 21 to 22 s each on 16 vCPUs (AMD EPYC).", "Our DFT code, r²SCAN single point with band energies (10 atoms, 256 k-points, bands at 121 k-points): 16 s on 16 vCPUs (AMD EPYC).", "Our DFT code, r²SCAN single point with density of states (10 atoms, 147 k-points, 1,176-point k-mesh for the density of states): 17 s on 16 vCPUs (AMD EPYC).", "Our DFT code, r²SCAN+SOC single point with density of states (10 atoms, 147 k-points, 1,176-point k-mesh for the density of states): 54 s on 16 vCPUs (AMD EPYC).", "Together these used 43 vCPU-minutes."]}}